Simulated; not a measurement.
{"formula": "Ta2Pd9Cu", "space_group": "P4/mmm", "property": "relaxed structure and formation energy", "method": {"name": "r²SCAN", "program": "dft", "known_error": "On alloys and other crystals with few anions or none in our tests, it missed measured formation enthalpies by 0.05 eV per atom and volumes by 1.5% on average. Its competing phases and elements may have used any of our builds. Put on one zero, their energies agreed within 0.13 meV per atom in nine of ten, but about one magnetic run in fifty ended in another state."}, "notes": ["A learned potential took the relaxation's first steps, and DFT finished it. No distortion of lower symmetry was looked for, except any that an order of spins or orbitals brings, so the crystal may be unstable against one.", "The values with spin–orbit coupling rest on a further run, with no atom moved. All the others leave it out.", "The hull is built from a list of measured and predicted phases of these elements, in the same method. Most of those were relaxed by a learned potential and then loosely by DFT, which in a few left the potential's cell as it was.", "In our tests the cohesive energies of 22 transition metals missed by 0.4 eV per atom on average, and a compound carries its elements' errors in proportion.", "The states at the Fermi level are averaged over about 0.1 eV.", "A label such as Pd1 counts that element's sites, in the structure's order.", "The formation energy is relative to bcc Ta, fcc Pd (ferromagnetic in r²SCAN, unlike the real metal; the moments lower that metal by about 10 meV per Pd atom) and fcc Cu.", "Our list of phases has no other structure of this formula, so none was compared."], "structure": {"cell": {"a": 3.915, "c": 11.672}, "sites": [["Ta", "2g", 0, 0, 0.322], ["Pd", "1c", 0.5, 0.5, 0], ["Pd", "2e", 0, 0.5, 0.5], ["Pd", "2h", 0.5, 0.5, 0.3352], ["Pd", "4i", 0, 0.5, 0.1681], ["Cu", "1a", 0, 0, 0]], "relaxed_in": "r²SCAN", "before_relaxation": {"source": "a calculated one from the Alexandria database", "space_group": "P4/mmm", "cell": {"a": 3.956, "c": 11.804}, "sites": [["Ta", "2g", 0, 0, 0.3224], ["Pd", "1c", 0.5, 0.5, 0], ["Pd", "2e", 0, 0.5, 0.5], ["Pd", "2h", 0.5, 0.5, 0.3354], ["Pd", "4i", 0, 0.5, 0.1688], ["Cu", "1a", 0, 0, 0]]}}, "values": {"formation_energy_eV_per_atom": -0.385, "energy_above_hull_meV_per_atom": 1, "cohesive_energy_eV_per_atom": 5.11, "band_gap_eV": 0.0, "states_at_fermi_level_per_eV_per_atom": 0.25, "unenhanced_sommerfeld_coefficient_mJ_per_K2_per_mol_of_atoms": 0.6, "density_g_per_cm3": 12.84, "volume_Å3_per_atom": 14.91, "magnetic_order": "none", "formation_energy_with_spin_orbit_eV_per_atom": -0.385, "band_gap_with_spin_orbit_eV": 0.0, "states_at_fermi_level_with_spin_orbit_per_eV_per_atom": 0.25, "dimensions_of_bonding": 3, "is_polar": false, "nearest_neighbours_Å": {"Ta–Pd": 2.66, "Pd–Pd": 2.74, "Pd–Cu": 2.77}, "neighbours": {"Ta": "12 Pd (4 at 2.66, 4 at 2.77 and 4 at 2.85 Å) [cuboctahedron]", "Pd1": "4 Cu at 2.77 Å and 8 Pd at 2.77 Å [cuboctahedron]", "Pd2": "8 Pd (4 at 2.74 and 4 at 2.77 Å) and 4 Ta at 2.85 Å [cuboctahedron]", "Pd3": "8 Pd (4 at 2.74 and 4 at 2.76 Å) and 4 Ta at 2.77 Å [cuboctahedron]", "Pd4": "2 Ta at 2.66 Å, 8 Pd (2 at 2.76 and 6 at 2.77 Å) and 2 Cu at 2.77 Å [cuboctahedron]", "Cu": "12 Pd at 2.77 Å [cuboctahedron]"}, "shortest_distances_of_other_pairs_Å": {"Ta–Cu": 3.76, "Ta–Ta": 3.91, "Cu–Cu": 3.91}, "lowest_mixture_of_other_formulas": [{"formula": "TaPd5", "space_group": "Cmmm", "share_of_atoms": 0.5, "formation_energy_eV_per_atom": -0.4, "structure_is_from": "Alexandria"}, {"formula": "TaPd5Cu2", "space_group": "I4/mmm", "share_of_atoms": 0.333, "formation_energy_eV_per_atom": -0.316, "structure_is_by_analogy": true}, {"formula": "TaPd3", "space_group": "I4/mmm", "share_of_atoms": 0.167, "formation_energy_eV_per_atom": -0.481, "structure_is_from": "the Materials Project"}], "energy_above_that_mixture_meV_per_atom": 1}, "notes_on_the_results": {"notes": ["The relaxed crystal is itself among the listed phases, one from Alexandria.", "No lower state came from starting with parallel spins."]}, "run_times": {"relaxation_and_ground_state": ["The learned potential PET-MAD, first guess at the structure, which DFT may not use (12 atoms): 10 s on 4 vCPUs (Intel Xeon).", "r²SCAN single point, 5 runs (12 atoms): from 10 s (243 k-points, light settings) to 16 s (243 k-points, spin-polarised, light settings) on 4 vCPUs (AMD EPYC), summing to 64 s.", "r²SCAN relaxation (12 atoms, 196 k-points, 6 steps): 10 s on 16 vCPUs (AMD EPYC).", "r²SCAN single point with band energies (12 atoms, 256 k-points, bands at 126 k-points): 16 s on 16 vCPUs (AMD EPYC).", "r²SCAN single point with density of states (12 atoms, 128 k-points, 1,024-point k-mesh for the density of states): 24 s on 4 vCPUs (AMD EPYC).", "r²SCAN+SOC single point with density of states (12 atoms, 128 k-points, 1,024-point k-mesh for the density of states): 29 s on 16 vCPUs (AMD EPYC).", "Together these used 21 vCPU-minutes."]}}